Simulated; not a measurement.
{"formula": "AlGeO3", "space_group": "P-31m", "property": "elastic stiffness", "method": {"name": "r²SCAN, from the stresses under strains of about 1% with the atoms relaxed, at 0 K", "program": "dft", "known_error": "In our tests of r²SCAN on semiconductors and insulators without moments, the bulk modulus was typically 6% from the measured one (167 crystals), and the shear modulus 4%, mostly too high (57)."}, "notes": ["The constants are the independent ones, in Voigt's notation, with x along a and y in the plane of a and b.", "The first three moduli are a polycrystal's, as Hill's means of Reuss's and Voigt's bounds, and they give the sound speeds and the Debye temperature. The hydrostatic bulk modulus is a single crystal's, in the limit of zero pressure. The minimum conductivity is Cahill's estimate of what vibrations alone would carry in the same solid fully disordered, at high temperature, and isn't the crystal's.", "An elastically stable crystal can still have unstable vibrations.", "The remaining notes are on the crystal's structure and ground state.", "The gap in r²SCAN is typically 20 to 30% too narrow, by our tests."], "values": {"bulk_modulus_GPa": 146, "shear_modulus_GPa": 77.2, "young_modulus_GPa": 197, "poisson_ratio": 0.28, "elastically_stable": true, "elastic_constants_GPa": {"C11": 336, "C12": 91.6, "C13": 70.2, "C33": 215, "C44": 47.2, "C15": -20.1}, "density_g_per_cm3": 4.21, "hydrostatic_bulk_modulus_GPa": 142, "bulk_modulus_bounds_GPa": [142, 150], "shear_modulus_bounds_GPa": [67.4, 87.0], "universal_anisotropy_index": 1.5, "bulk_over_shear_modulus": 1.89, "young_moduli_along_x_y_z_GPa": [285, 285, 192], "linear_compressibilities_along_x_y_z_per_TPa": [1.77, 1.77, 3.5], "longitudinal_sound_speed_km_per_s": 7.69, "transverse_sound_speed_km_per_s": 4.28, "mean_sound_speed_km_per_s": 4.77, "debye_temperature_K": 626, "minimum_lattice_thermal_conductivity_W_per_m_K": 1.8}, "structure": {"cell": {"a": 4.822, "c": 5.785}, "sites": [["Al", "2c", "1/3", "2/3", 0], ["Ge", "2e", 0, 0, 0.2916], ["O", "6k", 0.3446, 0, 0.1798]], "relaxed_in": "r²SCAN", "starting_structure": "a calculated one from the Open Quantum Materials Database"}, "ground_state": {"method": "r²SCAN", "program": "dft", "energy_above_hull_meV_per_atom": 19, "magnetic_order": "none"}, "run_times": {"this_property": ["r²SCAN relaxation in a fixed cell for the elastic constants, 4 runs (10 atoms, 180 k-points, 5 steps): 9 to 11 s each on 16 vCPUs (AMD EPYC), summing to 39 s.", "r²SCAN relaxation in a fixed cell for the elastic constants (10 atoms, 180 k-points, 1 step): 6 s on 4 vCPUs (AMD EPYC).", "Together these used 11 vCPU-minutes."]}}